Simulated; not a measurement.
{"formula": "KCu2(SO4)2(OH)2", "space_group": "C2/m", "property": "a calculation that gave no result", "of": {"calculation": "a fit to the energies of spin orders", "settings": {"transition": "Néel"}}, "method": {"name": "a fit to the energies of spin orders, for the crystal as relaxed in r²SCAN", "program": "The DFT code for the ground state"}, "notes": ["The remaining notes are on the crystal's structure and ground state.", "r²SCAN can choose the wrong magnetic order, or give one to a crystal that really has none."], "caution": "The crystal's structure or ground state is in some doubt; see the notes after the results.", "structure": {"cell": {"a": 9.189, "b": 6.198, "c": 7.855, "beta": 119.87}, "sites": [["K", "2a", 0, 0, 0], ["Cu", "4f", 0.25, 0.25, 0.5], ["H", "4i", 0.2057, 0, 0.6951], ["S", "4i", 0.425, 0, 0.2125], ["O", "4i", 0.1683, 0, 0.5552], ["O", "4i", 0.3182, 0, 0.0008], ["O", "4i", 0.3271, 0, 0.3138], ["O", "8j", 0.0343, 0.3013, 0.2696]], "relaxed_in": "r²SCAN", "starting_structure": "a calculated one from the Materials Project"}, "ground_state": {"method": "r²SCAN", "program": "dft", "energy_above_hull_meV_per_atom": 33, "magnetic_order": "antiferromagnetic"}, "notes_on_the_results": {"notes": ["Like atoms have unlike moments in this crystal, so its orders don't differ by their spins' directions alone.", "The remaining notes are on the crystal's structure and ground state.", "In its magnetic order, a distortion strains the crystal by up to 2.1% and shifts atoms by up to 0.08 Å, which is averaged out in the structure that is given.", "Without a U, the gap in r²SCAN of a compound with moments on an open d shell can be several times too narrow."]}}